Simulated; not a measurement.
{"formula": "Co2(TeO3)F2", "space_group": "Pnma", "property": "infrared spectrum", "method": {"name": "r²SCAN+U (U = 2.3 eV on Co), from the harmonic vibrations at Γ and the Born charges, with those charges from Berry phases, and with the electronic permittivity in HSE06", "program": "dft", "known_error": "In our tests of r²SCAN on 200 measured infrared and Raman lines of 41 crystals, half of the frequencies were within 1.6% and nine in ten within 7%, soft ones worst, but no intensity was compared with a measurement; none of those tests was on a magnet."}, "notes": ["In our tests HSE06's electronic permittivity was 5% below the measured one in MnO, and 7 to 25% below PBEsol+U's in four oxides.", "By symmetry, the optical modes are 13Ag + 11B1g + 13B2g + 11B3g, seen in Raman spectra alone; 12B1u + 10B2u + 12B3u, seen in infrared spectra alone; and 11Au, seen in neither.", "Only a few kinds of bond are examined in naming a mode's motion, so it may also stretch others.", "The lines are at their harmonic, transverse frequencies. Stability away from Γ wasn't calculated. Intensities are areas, averaged over directions and for a mole of the formula as it's written. A relative one has the largest as 100, and is null where symmetry forbids the line. Brackets give the direction of the field that is absorbed. Only the main shares of the kinetic energy are given.", "The values leave out spin–orbit coupling.", "The remaining notes are on the crystal's structure and ground state.", "In our tests on oxides, the gap in r²SCAN with a U missed measured ones by 0.5 eV on average, and was about as often too wide as too narrow.", "r²SCAN+U can choose the wrong magnetic order, or give one to a crystal that really has none."], "values": {"infrared_active_lines": 34, "strongest_line_cm-1": 673, "its_intensity_km_per_mol": 694, "total_intensity_km_per_mol": 3444, "highest_polar_longitudinal_frequency_cm-1": 775, "lines": [{"frequency_cm-1": 72, "symmetry": "Au", "relative_intensity": null, "raman_active": false, "kinetic_energy": "Te 47%, Co 38%"}, {"frequency_cm-1": 90, "symmetry": "Ag", "relative_intensity": null, "raman_active": true, "kinetic_energy": "Te 82%"}, {"frequency_cm-1": 92, "symmetry": "B2u (∥ b)", "relative_intensity": 0, "raman_active": false, "kinetic_energy": "Co 70%, F 20%"}, {"frequency_cm-1": 96, "symmetry": "B3u (∥ a)", "relative_intensity": 2, "raman_active": false, "kinetic_energy": "Te 44%, Co 30%, O 22%"}, {"frequency_cm-1": 98, "symmetry": "B2g", "relative_intensity": null, "raman_active": true, "kinetic_energy": "Te 72%, O 16%"}, {"frequency_cm-1": 101, "symmetry": "B1u (∥ c)", "relative_intensity": 1, "raman_active": false, "kinetic_energy": "Te 48%, O 28%, F 15%"}, {"frequency_cm-1": 113, "symmetry": "Au", "relative_intensity": null, "raman_active": false, "kinetic_energy": "Co 41%, F 29%, Te 18%"}, {"frequency_cm-1": 115, "symmetry": "Ag", "relative_intensity": null, "raman_active": true, "kinetic_energy": "Te 65%, O 22%"}, {"frequency_cm-1": 117, "symmetry": "B3g", "relative_intensity": null, "raman_active": true, "kinetic_energy": "Te 57%, Co 30%"}, {"frequency_cm-1": 119, "symmetry": "B3u (∥ a)", "relative_intensity": 0, "raman_active": false, "kinetic_energy": "Te 46%, Co 33%"}, {"frequency_cm-1": 127, "symmetry": "B2g", "relative_intensity": null, "raman_active": true, "kinetic_energy": "Te 49%, O 29%, F 18%"}, {"frequency_cm-1": 128, "symmetry": "B1g", "relative_intensity": null, "raman_active": true, "kinetic_energy": "Co 57%, F 24%"}, {"frequency_cm-1": 134, "symmetry": "B3g", "relative_intensity": null, "raman_active": true, "kinetic_energy": "F 49%, Co 29%, O 16%"}, {"frequency_cm-1": 135, "symmetry": "B2u (∥ b)", "relative_intensity": 2, "raman_active": false, "kinetic_energy": "Co 60%, O 19%, F 16%"}, {"frequency_cm-1": 139, "symmetry": "Au", "relative_intensity": null, "raman_active": false, "kinetic_energy": "Co 61%, O 32%"}, {"frequency_cm-1": 144, "symmetry": "B1u (∥ c)", "relative_intensity": 0, "raman_active": false, "kinetic_energy": "Co 33%, Te 28%, F 22%"}, {"frequency_cm-1": 145, "symmetry": "Ag", "relative_intensity": null, "raman_active": true, "kinetic_energy": "Co 74%, F 20%"}, {"frequency_cm-1": 152, "symmetry": "B1g", "relative_intensity": null, "raman_active": true, "kinetic_energy": "Te 68%, Co 22%"}, {"frequency_cm-1": 160, "symmetry": "B3u (∥ a)", "relative_intensity": 1, "raman_active": false, "kinetic_energy": "F 45%, Co 36%"}, {"frequency_cm-1": 161, "symmetry": "B2g", "relative_intensity": null, "raman_active": true, "kinetic_energy": "Co 35%, F 35%, O 24%"}, {"frequency_cm-1": 169, "symmetry": "B1g", "relative_intensity": null, "raman_active": true, "kinetic_energy": "Co 65%, F 29%"}, {"frequency_cm-1": 174, "symmetry": "Ag", "relative_intensity": null, "raman_active": true, "kinetic_energy": "F 39%, O 28%, Co 27%"}, {"frequency_cm-1": 176, "symmetry": "B2u (∥ b)", "relative_intensity": 11, "raman_active": false, "kinetic_energy": "F 56%, Te 26%"}, {"frequency_cm-1": 178, "symmetry": "Au", "relative_intensity": null, "raman_active": false, "kinetic_energy": "F 63%, Co 19%"}, {"frequency_cm-1": 178, "symmetry": "B3g", "relative_intensity": null, "raman_active": true, "kinetic_energy": "Co 49%, F 23%, O 15%"}, {"frequency_cm-1": 179, "symmetry": "B3u (∥ a)", "relative_intensity": 7, "raman_active": false, "kinetic_energy": "Co 41%, O 23%, Te 19%"}, {"frequency_cm-1": 184, "symmetry": "B2g", "relative_intensity": null, "raman_active": true, "kinetic_energy": "Co 40%, F 37%, Te 16%"}, {"frequency_cm-1": 184, "symmetry": "B1g", "relative_intensity": null, "raman_active": true, "kinetic_energy": "Co 44%, F 37%"}, {"frequency_cm-1": 190, "symmetry": "Ag", "relative_intensity": null, "raman_active": true, "kinetic_energy": "F 47%, Co 30%, O 22%"}, {"frequency_cm-1": 191, "symmetry": "B1u (∥ c)", "relative_intensity": 0, "raman_active": false, "kinetic_energy": "F 49%, Co 24%, Te 22%"}, {"frequency_cm-1": 208, "symmetry": "B1g", "relative_intensity": null, "raman_active": true, "kinetic_energy": "Co 49%, F 36%"}, {"frequency_cm-1": 213, "symmetry": "B1u (∥ c)", "relative_intensity": 1, "raman_active": false, "kinetic_energy": "Co 64%, Te 18%"}, {"frequency_cm-1": 218, "symmetry": "Ag", "relative_intensity": null, "raman_active": true, "kinetic_energy": "Co 69%"}, {"frequency_cm-1": 219, "symmetry": "B1u (∥ c)", "relative_intensity": 3, "raman_active": false, "kinetic_energy": "Co 40%, O 40%, F 18%"}, {"frequency_cm-1": 222, "symmetry": "B2g", "relative_intensity": null, "raman_active": true, "kinetic_energy": "Co 75%"}, {"frequency_cm-1": 223, "symmetry": "Ag", "relative_intensity": null, "raman_active": true, "kinetic_energy": "F 63%, O 21%, Co 15%"}, {"frequency_cm-1": 224, "symmetry": "B3g", "relative_intensity": null, "raman_active": true, "kinetic_energy": "Co 77%, F 18%"}, {"frequency_cm-1": 232, "symmetry": "B1g", "relative_intensity": null, "raman_active": true, "kinetic_energy": "F 63%, O 32%"}, {"frequency_cm-1": 233, "symmetry": "B2u (∥ b)", "relative_intensity": 1, "raman_active": false, "kinetic_energy": "O 59%, Co 25%"}, {"frequency_cm-1": 236, "symmetry": "B3u (∥ a)", "relative_intensity": 11, "raman_active": false, "kinetic_energy": "O 44%, Co 40%"}, {"frequency_cm-1": 236, "symmetry": "B2u (∥ b)", "relative_intensity": 37, "raman_active": false, "kinetic_energy": "Co 48%, F 27%"}, {"frequency_cm-1": 237, "symmetry": "B3g", "relative_intensity": null, "raman_active": true, "kinetic_energy": "F 41%, O 36%, Co 19%"}, {"frequency_cm-1": 241, "symmetry": "Au", "relative_intensity": null, "raman_active": false, "kinetic_energy": "F 48%, O 31%, Co 20%"}, {"frequency_cm-1": 246, "symmetry": "B2g", "relative_intensity": null, "raman_active": true, "kinetic_energy": "O 39%, F 31%, Co 20%"}, {"frequency_cm-1": 263, "symmetry": "Au", "relative_intensity": null, "raman_active": false, "kinetic_energy": "Co 76%"}, {"frequency_cm-1": 267, "symmetry": "Ag", "relative_intensity": null, "raman_active": true, "kinetic_energy": "Co 44%, F 27%, O 22%"}, {"frequency_cm-1": 268, "symmetry": "B3u (∥ a)", "relative_intensity": 0, "raman_active": false, "kinetic_energy": "F 49%, O 22%, Co 20%"}, {"frequency_cm-1": 269, "symmetry": "B3g", "relative_intensity": null, "raman_active": true, "kinetic_energy": "Co 60%, O 25%"}, {"frequency_cm-1": 269, "symmetry": "B1u (∥ c)", "relative_intensity": 43, "raman_active": false, "kinetic_energy": "F 59%, Co 24%"}, {"frequency_cm-1": 274, "symmetry": "B2g", "relative_intensity": null, "raman_active": true, "kinetic_energy": "F 38%, Co 32%, O 21%"}, {"frequency_cm-1": 277, "symmetry": "B1g", "relative_intensity": null, "raman_active": true, "kinetic_energy": "O 46%, Co 42%"}, {"frequency_cm-1": 283, "symmetry": "B2g", "relative_intensity": null, "raman_active": true, "kinetic_energy": "Co 75%"}, {"frequency_cm-1": 285, "symmetry": "B1u (∥ c)", "relative_intensity": 0, "raman_active": false, "kinetic_energy": "Co 41%, O 27%, F 20%"}, {"frequency_cm-1": 286, "symmetry": "B3g", "relative_intensity": null, "raman_active": true, "kinetic_energy": "F 60%, Co 23%, O 17%"}, {"frequency_cm-1": 287, "symmetry": "B2u (∥ b)", "relative_intensity": 5, "raman_active": false, "kinetic_energy": "F 66%, Co 18%, O 15%"}, {"frequency_cm-1": 288, "symmetry": "Au", "relative_intensity": null, "raman_active": false, "kinetic_energy": "F 68%, Co 25%"}, {"frequency_cm-1": 305, "symmetry": "Au", "relative_intensity": null, "raman_active": false, "kinetic_energy": "F 49%, O 46%"}, {"frequency_cm-1": 306, "symmetry": "B1u (∥ c)", "relative_intensity": 10, "raman_active": false, "kinetic_energy": "F 62%, O 18%"}, {"frequency_cm-1": 310, "symmetry": "B3u (∥ a)", "relative_intensity": 11, "raman_active": false, "kinetic_energy": "F 48%, Co 35%, O 16%"}, {"frequency_cm-1": 324, "symmetry": "B3u (∥ a)", "relative_intensity": 36, "raman_active": false, "kinetic_energy": "F 64%, O 22%"}, {"frequency_cm-1": 332, "symmetry": "Ag", "relative_intensity": null, "raman_active": true, "kinetic_energy": "O 65%, Co 16%"}, {"frequency_cm-1": 336, "symmetry": "B2g", "relative_intensity": null, "raman_active": true, "kinetic_energy": "O 64%, F 29%"}, {"frequency_cm-1": 337, "symmetry": "B3g", "relative_intensity": null, "raman_active": true, "kinetic_energy": "O 55%, F 42%"}, {"frequency_cm-1": 346, "symmetry": "B1u (∥ c)", "relative_intensity": 13, "raman_active": false, "kinetic_energy": "O 57%, F 30%"}, {"frequency_cm-1": 347, "symmetry": "B2u (∥ b)", "relative_intensity": 0, "raman_active": false, "kinetic_energy": "F 70%, Co 16%"}, {"frequency_cm-1": 364, "symmetry": "B3u (∥ a)", "relative_intensity": 4, "raman_active": false, "kinetic_energy": "O 48%, F 43%"}, {"frequency_cm-1": 367, "symmetry": "B1g", "relative_intensity": null, "raman_active": true, "kinetic_energy": "O 77%, F 19%"}, {"frequency_cm-1": 380, "symmetry": "B2g", "relative_intensity": null, "raman_active": true, "kinetic_energy": "F 81%"}, {"frequency_cm-1": 387, "symmetry": "B1g", "relative_intensity": null, "raman_active": true, "kinetic_energy": "F 79%"}, {"frequency_cm-1": 388, "symmetry": "Ag", "relative_intensity": null, "raman_active": true, "kinetic_energy": "F 80%"}, {"frequency_cm-1": 391, "symmetry": "B3g", "relative_intensity": null, "raman_active": true, "kinetic_energy": "O 63%, F 28%"}, {"frequency_cm-1": 400, "symmetry": "B2u (∥ b)", "relative_intensity": 37, "raman_active": false, "kinetic_energy": "O 79%"}, {"frequency_cm-1": 426, "symmetry": "Au", "relative_intensity": null, "raman_active": false, "kinetic_energy": "O 80%"}, {"frequency_cm-1": 445, "symmetry": "Au", "relative_intensity": null, "raman_active": false, "kinetic_energy": "O 79%"}, {"frequency_cm-1": 455, "symmetry": "B1g", "relative_intensity": null, "raman_active": true, "kinetic_energy": "O 93%"}, {"frequency_cm-1": 457, "symmetry": "Ag", "relative_intensity": null, "raman_active": true, "kinetic_energy": "O 93%"}, {"frequency_cm-1": 458, "symmetry": "B3g", "relative_intensity": null, "raman_active": true, "kinetic_energy": "O 67%, F 31%"}, {"frequency_cm-1": 460, "symmetry": "B2u (∥ b)", "relative_intensity": 0, "raman_active": false, "kinetic_energy": "O 87%"}, {"frequency_cm-1": 476, "symmetry": "B2g", "relative_intensity": null, "raman_active": true, "kinetic_energy": "O 83%"}, {"frequency_cm-1": 498, "symmetry": "B1u (∥ c)", "relative_intensity": 19, "raman_active": false, "kinetic_energy": "O 87%"}, {"frequency_cm-1": 499, "symmetry": "B3u (∥ a)", "relative_intensity": 23, "raman_active": false, "kinetic_energy": "O 85%"}, {"frequency_cm-1": 621, "symmetry": "B3u (∥ a)", "relative_intensity": 57, "raman_active": false, "kinetic_energy": "O 89%", "motion": "stretches Te–O"}, {"frequency_cm-1": 623, "symmetry": "Ag", "relative_intensity": null, "raman_active": true, "kinetic_energy": "O 90%", "motion": "stretches Te–O"}, {"frequency_cm-1": 645, "symmetry": "B1u (∥ c)", "relative_intensity": 21, "raman_active": false, "kinetic_energy": "O 89%", "motion": "stretches Te–O"}, {"frequency_cm-1": 660, "symmetry": "B2g", "relative_intensity": null, "raman_active": true, "kinetic_energy": "O 89%", "motion": "stretches Te–O"}, {"frequency_cm-1": 661, "symmetry": "Au", "relative_intensity": null, "raman_active": false, "kinetic_energy": "O 90%", "motion": "stretches Te–O"}, {"frequency_cm-1": 673, "symmetry": "B2u (∥ b)", "relative_intensity": 100, "raman_active": false, "kinetic_energy": "O 90%", "motion": "stretches Te–O"}, {"frequency_cm-1": 746, "symmetry": "B3u (∥ a)", "relative_intensity": 24, "raman_active": false, "kinetic_energy": "O 93%", "motion": "stretches Te–O"}, {"frequency_cm-1": 747, "symmetry": "B3g", "relative_intensity": null, "raman_active": true, "kinetic_energy": "O 92%", "motion": "stretches Te–O"}, {"frequency_cm-1": 748, "symmetry": "B1u (∥ c)", "relative_intensity": 13, "raman_active": false, "kinetic_energy": "O 92%", "motion": "stretches Te–O"}, {"frequency_cm-1": 778, "symmetry": "Ag", "relative_intensity": null, "raman_active": true, "kinetic_energy": "O 94%", "motion": "stretches Te–O"}, {"frequency_cm-1": 782, "symmetry": "B1g", "relative_intensity": null, "raman_active": true, "kinetic_energy": "O 91%", "motion": "stretches Te–O"}, {"frequency_cm-1": 793, "symmetry": "B2g", "relative_intensity": null, "raman_active": true, "kinetic_energy": "O 92%", "motion": "stretches Te–O"}]}, "structure": {"cell": {"a": 7.444, "b": 10.227, "c": 5.291}, "sites": [["Co", "8d", 0.0866, 0.0666, 0.2422], ["Te", "4c", 0.3013, 0.25, 0.6817], ["O", "4c", 0.1467, 0.25, 0.3935], ["O", "8d", 0.0407, 0.6166, 0.0842], ["F", "8d", 0.1619, 0.5419, 0.5752]], "relaxed_in": "r²SCAN+U (U = 2.3 eV on Co)", "starting_structure": "a measured one from the Crystallography Open Database"}, "ground_state": {"method": "r²SCAN+U", "program": "dft", "energy_above_hull_meV_per_atom": 0, "magnetic_order": "antiferromagnetic"}, "notes_on_the_results": {"notes": ["The Born charges, as means over directions and each element's atoms, are 2.35 for Co, 3.33 for Te, −1.80 for O and −1.32 for F. A line's dipole needn't follow from the mean Born charges, since their principal values run from 2.55 to 3.97 for Te and from −2.82 to −1.07 for O."]}, "run_times": {"this_property": ["r²SCAN+U finite-difference Γ-point phonons with their ground state (32 atoms, 45 k-points, spin-polarised): 1.8 h on 16 vCPUs (AMD EPYC).", "r²SCAN+U single point with Berry-phase polarisation, 27 runs (32 atoms, 45 k-points, spin-polarised): 2.8 to 7.3 min each on 16 vCPUs (AMD EPYC), summing to 2.2 h.", "HSE06 single point (32 atoms, 8 k-points, spin-polarised): 6.3 min on 16 vCPUs (AMD EPYC).", "HSE06 DFPT permittivity and Born charges with their ground state (32 atoms, 8 k-points, spin-polarised): 34 min on 32 vCPUs (AMD EPYC).", "Together these used 84 vCPU-hours."]}}